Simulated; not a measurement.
{"formula": "SrGe3Se4", "space_group": "Pm", "property": "Pockels effect", "method": {"name": "r²SCAN perturbation theory for χ⁽²⁾, the Raman tensors and the Born charges, and r²SCAN+rVV10 finite displacements for the vibrations at Γ, in a clamped cell at 0 K and at low optical frequency", "program": "The DFT code, with our own scripts for combining those by Veithen, Gonze and Ghosez's formula", "known_error": "The error of these figures isn't known, since our tests against measurement counted no such run."}, "notes": ["A direction in square brackets is a lattice vector's."], "caution": "Some of these results are doubtful; see the notes after them.", "values": {"largest_r_pm_per_V": null, "largest_n3r_pm_per_V": null, "largest_n3r_over_the_permittivity_along_the_field_pm_per_V": null}, "structure": {"cell": {"a": 4.351, "b": 3.996, "c": 11.337, "beta": 89.88}, "sites": [["Sr", "1a", 0, 0, 0], ["Ge", "1a", 0.22, 0, 0.4945], ["Ge", "1b", 0.5485, 0.5, 0.2872], ["Ge", "1b", 0.8113, 0.5, 0.7707], ["Se", "1a", 0.4437, 0, 0.7726], ["Se", "1a", 0.9353, 0, 0.2883], ["Se", "1b", 0.4992, 0.5, 0.07], ["Se", "1b", 0.8715, 0.5, 0.5558]], "relaxed_in": "r²SCAN+rVV10", "starting_structure": "a calculated one from the Open Quantum Materials Database"}, "ground_state": {"method": "r²SCAN+rVV10", "program": "dft", "energy_above_hull_meV_per_atom": 76, "magnetic_order": "none"}, "notes_on_the_results": {"notes": ["This run failed a check, so its figures are only in these notes, as calculated, and aren't given as values. In r²SCAN+rVV10 the least direct gap is only 0.67 eV, under our limit of 0.7 eV, below which a response of third order depends strongly on the gap, and may not be converged.", "The electrons' response keeps r²SCAN's own gap, which is about 0.7 eV on its k-mesh, though a mesh can miss the band edges. The cell is clamped, as above its acoustic resonances, so the part that a piezoelectric strain adds is left out.", "r in pm/V, with its electrons' and its ions' parts in brackets, and x, y and z along a, b and c: r₃₃ = −11.2 (−1.85, −9.37), r₅₃ = −6.89 (−0.98, −5.91), r₃₁ = −4.19 (−1.16, −3.04), r₁₁ = −3.93 (−2.19, −1.74), r₂₃ = +2.03 (−0.04, +2.07), r₂₁ = +1.71 (+1.79, −0.08), and the other independent entries are smaller.", "The largest coefficient for any polarisation of the light and direction of the field is 15.6 pm/V, for light polarised at θ = 27° from z and φ = 0° from x, and a field along [101]. The clamped permittivity along that field is 32.3.", "Of that coefficient, taken as positive, the electrons give +2.26 pm/V and the ions +13.3. The ions' largest part comes from the vibration at 38 cm⁻¹ (+9.19 pm/V, with its kinetic energy 51% on Se and 44% on Ge).", "The electrons' refractive index n at low frequency is 3.167 for light polarised along c; 3.445 along a; 3.828 along b (x lies along a, and z is normal to a and b). A field E changes the refractive index n by −n³rE/2.", "The product n³r reaches 524 pm/V, for about the same light and field as r.", "The ratio of n³r to the clamped permittivity along the field reaches 16.4 pm/V, for light polarised at θ = 31° from z and φ = 0° from x, and a field along c. There n is 3.234, the clamped permittivity is 29.9, and r is 14.5 pm/V, of which the electrons give +2.05 pm/V and the ions +12.5. The ions' largest part comes from the vibration at 38 cm⁻¹ (+8.72 pm/V, with its kinetic energy 51% on Se and 44% on Ge).", "The remaining notes are on the crystal's structure and ground state.", "At its size, the gap in r²SCAN+rVV10 is typically 20 to 40% too narrow, by our tests, and can be under half the real one."]}, "run_times": {"this_property": ["r²SCAN DFPT Raman tensors and χ⁽²⁾ with their ground state (8 atoms, 72 k-points, 624-point k-mesh for the density and further k-points of its own for the field's response): 17 min on 16 vCPUs (AMD EPYC).", "r²SCAN+rVV10 finite-difference Γ-point phonons with their ground state (8 atoms, 196 k-points): 1.9 min on 16 vCPUs (AMD EPYC).", "r²SCAN DFPT permittivity and Born charges with their ground state (8 atoms, 196 k-points, 504-point k-mesh for the density and further k-points of its own for the field's response): 65 s on 16 vCPUs (AMD EPYC).", "Together these used 5.4 vCPU-hours."]}}